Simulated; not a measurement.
{"formula": "Al2SnO4", "space_group": "Ama2", "property": "refractive index and optical absorption", "method": {"name": "r²SCAN by independent particles, moved to HSE06's gap, without excitons, local fields, phonons or spin–orbit coupling", "program": "dft", "known_error": "In our tests on 54 crystals with direct gaps over 1.2 eV, it missed the refractive index measured below the gap by 3% on average, while Abbe numbers were about a quarter too high, and absorption near the edge was often only half the measured."}, "notes": ["Coordinates of k are in the reciprocal axes of the conventional cell.", "The remaining notes are on the crystal's structure and ground state.", "The gap in r²SCAN is typically 20 to 30% too narrow, by our tests."], "structure": {"cell": {"a": 8.311, "b": 9.404, "c": 5.036}, "sites": [["Al", "8c", 0.0533, 0.1704, 0], ["Sn", "4b", 0.25, 0.051, 0.4803], ["O", "4a", 0, 0, 0.0947], ["O", "4b", 0.25, 0.1839, 0.1405], ["O", "8c", 0.0666, 0.1977, 0.6534]], "relaxed_in": "r²SCAN", "starting_structure": "a calculated one, made by putting other elements into a structure from the Materials Project or the Crystallography Open Database and relaxing it with the learned potential PET-OMat"}, "values": {"refractive_index_at_long_wavelengths": 1.85, "electronic_permittivity": 3.41, "refractive_index_at_589_nm": 1.89, "refractive_index_at_589_nm_by_polarisation": {"along a": 1.9, "along b": 1.84, "along c": 1.94}, "birefringence_at_long_wavelengths": 0.087, "birefringence_at_589_nm": 0.103, "abbe_number": 26, "onset_of_direct_absorption_at_1_per_μm_eV": 4.73, "onset_above_band_gap_eV": 0.05, "onset_of_direct_absorption_at_10_per_μm_eV": 4.9, "direct_absorption_at_589_nm_per_μm": 0, "efficiency_of_an_ideal_solar_cell_0.5_μm_thick_by_direct_absorption_percent": 0.0}, "ground_state": {"method": "r²SCAN", "program": "dft", "energy_above_hull_meV_per_atom": 82, "magnetic_order": "none"}, "notes_on_the_results": {"notes": ["Every transition is moved up by 0.66 eV, which makes the least direct gap 4.73 eV, as in HSE06. The band gap in HSE06 is 4.68 eV, and without phonons nothing is absorbed between the two.", "The transition across r²SCAN's least direct gap, at the zone-boundary point k = (0, 0.5, 0.5), is allowed: its Kane energy 2|p|²/m is 2.32 eV, as a mean over polarisations (0.00 along a, 1.3 along b and 5.7 along c).", "Some polarisation reaches 1 per μm at 4.73 eV, and at 4.90 eV all of them do, a spread of 0.17 eV. By axis, it is first reached at 4.90 eV along a, 4.74 eV along b and 4.73 eV along c.", "Up to 12 eV, the mean ε₂, smoothed, has peaks of 4.6 at 5.6 eV, 3.8 at 6.4 eV and 2.4 at 10.3 eV.", "The onsets share the error of HSE06's gap. In our tests on crystals other than halides to which it gave 4 to 6 eV, HSE06 missed 14 measured band gaps by 0.4 eV on average, nearly always too narrow, and 28 edges of absorption by as much, either way."]}, "run_times": {"this_property": ["HSE06 single point (14 atoms, 32 k-points): 24 s on 16 vCPUs (Intel Xeon).", "r²SCAN single point with independent-particle optics, 2 runs (14 atoms, 108 k-points): 15 s (1 k-point for the optics, 25 empty bands) and 2.1 min (43 empty bands) on 4 vCPUs (AMD EPYC).", "Together these used 16 vCPU-minutes."]}}